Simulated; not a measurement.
{"formula": "Sr3Ta4O12F2", "space_group": "R-3m", "property": "dielectric response", "method": {"name": "r²SCAN perturbation theory, at 0 K", "program": "dft"}, "notes": ["The indices and the reflectance, at normal incidence, hold well below the gap and above the vibrations, and the polarisability is by Clausius and Mossotti's relation. A single permittivity is a mean over directions, and the single index and the reflectance follow from the mean electronic permittivity. The principal indices are listed lowest first, and the birefringence is their spread.", "Tensors have x along a and y in the plane of a and b, and a Born tensor is that of the atom at its site's listed position, with a row for each direction of the field. An element's sites are numbered in the structure's order.", "The listed frequencies are harmonic, at Γ and transverse, with each degenerate set given once, and a negative one is imaginary. Stability away from Γ wasn't calculated.", "The values leave out spin–orbit coupling.", "The remaining notes are on the crystal's structure and ground state.", "In a wide-gap oxide of Ti, V, Nb, Ta, Mo or W, the gap in r²SCAN is typically 0 to 15% below the measured edge of absorption, by our tests."], "caution": "Some of these results are doubtful; see the notes after them.", "values": {"static_permittivity": null, "electronic_permittivity": 4.17, "ionic_permittivity": null, "refractive_index": 2.04, "principal_refractive_indices": [2.001, 2.064, 2.064], "birefringence": 0.062, "reflectance_below_the_gap": 0.118, "electronic_polarisability_Å3_per_formula_unit": 36.2, "static_permittivity_tensor": null, "electronic_permittivity_tensor": [[4.26, 0, 0], [0, 4.26, 0], [0, 0, 4.01]], "born_charges_e": [{"site": "Sr", "mean": 2.49, "tensor": [[2.55, 0, 0], [0, 2.44, 0.12], [0, 0.25, 2.46]]}, {"site": "Ta1", "mean": 7.39, "tensor": [[6.95, 0, 0], [0, 6.95, 0], [0, 0, 8.26]]}, {"site": "Ta2", "mean": 7.68, "tensor": [[6.32, 0, 0], [0, 9.84, -0.22], [0, -0.49, 6.89]]}, {"site": "O1", "mean": -2.98, "tensor": [[-2.5, -1.99, -0.21], [-1.99, -4.79, 0.12], [-0.25, 0.14, -1.66]]}, {"site": "O2", "mean": -2.91, "tensor": [[-2.77, 0.8, 1.37], [0.8, -1.84, -0.79], [1.48, -0.86, -4.11]]}, {"site": "F", "mean": -1.27, "tensor": [[-1.48, 0, 0], [0, -1.48, 0], [0, 0, -0.85]]}], "infrared_active_frequencies_cm-1": [27, 56, 89, 91, 113, 125, 132, 160, 167, 231, 271, 286, 299, 304, 310, 347, 358, 401, 404, 509, 525, 581], "permittivity_that_each_adds": null, "other_optical_frequencies_cm-1": [-20, 91, 217, 249, 257, 261, 321, 321, 353, 365, 456, 469, 491, 517, 601, 637, 877, 888], "highest_polar_longitudinal_frequency_cm-1": 755}, "structure": {"cell": {"a": 7.529, "c": 18.01}, "sites": [["Sr", "9d", 0.5, 0, 0.5], ["Ta", "3b", 0, 0, 0.5], ["Ta", "9e", 0.5, 0, 0], ["O", "18h", 0.121, 0.879, 0.6892], ["O", "18h", 0.1277, 0.8723, 0.4404], ["F", "6c", 0, 0, 0.1238]], "relaxed_in": "r²SCAN", "starting_structure": "a calculated one from the Materials Project"}, "ground_state": {"method": "r²SCAN", "program": "dft", "energy_above_hull_meV_per_atom": 23, "magnetic_order": "none"}, "notes_on_the_results": {"notes": ["The static permittivity is too unsure to count as a result. It rests on a polar vibration so soft, at 27 cm⁻¹, that a small error in the forces would change it by more than a fifth. As calculated, the static permittivity would be 370 in the plane of a and b and 40.6 along c, with a mean of 260.", "The lowest optical vibration's kinetic energy is 96% Ta, and the highest one's 100% O.", "By site, the lowest vibration's kinetic energy is 96% Ta2.", "The lowest vibration at Γ, at 20i cm⁻¹, is too near zero to tell whether the crystal would distort.", "The structure's symmetry forbids piezoelectricity."], "on_the_method": {"known_error": "In our tests against measurements, in r²SCAN, electronic permittivities under 5, in transition metals' compounds, were typically 10% off (4 crystals)."}}, "run_times": {"this_property": ["r²SCAN DFPT Γ-point phonons, permittivity and Born charges with their ground state (21 atoms, 3×3×3 k-mesh, further k-points of its own for the field's response): 74 s on 4 vCPUs (AMD EPYC)."]}}